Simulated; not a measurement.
{"formula": "K2PbBr6", "space_group": "P2_1/c", "property": "orbital make-up of the electronic states", "method": {"name": "r²SCAN+rVV10, with Löwdin's projections of the states", "program": "our DFT code", "known_error": "In our tests on 61 crystals, our DFT code and VASP agreed within 0.05 eV on a centre and 1 point on a share nine times in ten, but another choice of orbitals often changes a share by 10 to 60% of itself, and typically moves a centre by 0.1 eV, or by 0.3 for an early metal's d and 0.7 for a metal's p."}, "notes": ["Our DFT code projects the states on free atoms' orbitals, made orthogonal by Löwdin's method, and our own script averages over energy, so counts and shares are approximate.", "A shell's centre is the mean energy of the middle 80% of its filled states, over all its element's atoms, and its marks are the means around their 10% and 90% points. Its count includes its share of the bonds, so a formally empty shell has one too.", "Energies are from the valence-band top, and states are counted down to −17 eV. A shell may have gaps between its marks, so its centre is a mean and needn't be a level. Weight in a distant band can pull a mark far out, and the centre too.", "The shares of the highest filled and the lowest empty state are means over any states that are degenerate with them. Those within 0.3 eV can differ, since a flatter band nearby can outweigh that state.", "The rest of the states lies in shells that aren't named, such as most elements' outer s, or in no orbital, as between the atoms. Most metals' empty p shells aren't projected on, so their neighbours' counts and shares take in part of that weight.", "These states are calculated without spin–orbit coupling, which would split Br 4p and Pb 6p.", "The remaining notes are on the crystal's structure and ground state.", "The gap of a halide in r²SCAN+rVV10 is typically 25 to 35% too narrow, by our tests."], "values": {"filled_shells": {"K 3p": {"electrons_per_atom": 6.0, "centre_eV": -11.72, "lower_mark_eV": -11.8, "upper_mark_eV": -11.7}, "Pb 6s": {"electrons_per_atom": 1.4, "centre_eV": -7.47, "lower_mark_eV": -12.5, "upper_mark_eV": -7.0}, "Pb 6p": {"electrons_per_atom": 1.8, "centre_eV": null, "lower_mark_eV": null, "upper_mark_eV": -2.2}, "Br 4p": {"electrons_per_atom": 5.4, "centre_eV": -0.99, "lower_mark_eV": -2.6, "upper_mark_eV": -0.2}}, "shares_within_0.3_eV_of_the_valence_band_top_percent": {"Br 4p": 99, "the rest": 1}, "shares_within_0.3_eV_of_the_conduction_band_bottom_percent": {"Br 4p": 70, "Pb 6s": 26, "the rest": 3}, "shares_of_the_highest_filled_state_percent": {"Br 4p": 99, "the rest": 1}, "shares_of_the_lowest_empty_state_percent": {"Br 4p": 69, "Pb 6s": 24, "the rest": 6}}, "structure": {"cell": {"a": 7.364, "b": 7.643, "c": 12.75, "beta": 124.52}, "sites": [["K", "4e", 0.2752, 0.0733, 0.7519], ["Pb", "2a", 0, 0, 0], ["Br", "4e", 0.174, 0.0034, 0.2524], ["Br", "4e", 0.2324, 0.7029, 0.0334], ["Br", "4e", 0.3414, 0.1999, 0.0415]], "relaxed_in": "r²SCAN+rVV10", "starting_structure": "a calculated one from the Alexandria database"}, "ground_state": {"method": "r²SCAN+rVV10", "program": "our DFT code", "energy_above_hull_meV_per_atom": 41, "magnetic_order": "none"}, "notes_on_the_results": {"notes": ["Part of Pb 6p lies far down, among the s bands, which pull its lower mark down to −13.5 eV, and can pull its centre too, which comes out at −5.04 eV, so neither is given as a value.", "The highest energy at which K 3p holds most of the states is −11.62 eV, and the next band begins 4.35 eV above that."]}, "run_times": {"this_property": ["Our DFT code, r²SCAN+rVV10 single point with density of states (18 atoms, 48 k-points, 384-point k-mesh for the density of states): 2.0 min on 16 vCPUs (Intel Xeon)."]}}